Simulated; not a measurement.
{"formula": "LiV3O8", "space_group": "P2_1/m", "property": "relaxed structure and ground state", "method": {"name": "BLYP", "program": "dft", "in_general": "The crystal is relaxed with density functional theory in a plane-wave PAW code, using BLYP, a GGA functional, with spin. DFT starts from a learned potential's guess (PET-MAD or PET-OMat) where that lies near the starting structure, and from the starting structure too where the guess goes far. A few collinear magnetic orders are tried wherever a moment survives, and the relaxation keeps the starting symmetry unless such an order lowers it. All this is at 0 K, for perfectly ordered crystals, without zero-point energy, spin–orbit coupling, a Hubbard U or long-range dispersion forces."}, "values": {"volume_Å3_per_atom": 12.23, "density_g_per_cm3": 3.26, "formation_energy_eV_per_atom": -2.448, "band_gap_eV": 1.48, "least_direct_gap_eV": 1.82, "magnetic_order": "none"}, "structure": {"cell": {"a": 7.01, "b": 3.594, "c": 12.044, "beta": 104.69}, "sites": [["Li", "2e", 0.1782, 0.25, 0.1814], ["V", "2e", 0.6923, 0.25, 0.0366], ["V", "2e", 0.7274, 0.25, 0.3103], ["V", "2e", 0.8765, 0.25, 0.5839], ["O", "2e", 0.0494, 0.25, 0.4257], ["O", "2e", 0.1852, 0.25, 0.6751], ["O", "2e", 0.3962, 0.25, 0.962], ["O", "2e", 0.504, 0.25, 0.2321], ["O", "2e", 0.6823, 0.25, 0.4564], ["O", "2e", 0.7781, 0.25, 0.692], ["O", "2e", 0.8167, 0.25, 0.9386], ["O", "2e", 0.8584, 0.25, 0.1707]], "relaxed_in": "BLYP", "starting_structure": "a calculated one from the Materials Project", "before_relaxation": {"space_group": "P2_1/m", "cell": {"a": 6.658, "b": 3.557, "c": 11.718, "beta": 104.44}, "sites": [["Li", "2e", 0.1839, 0.25, 0.1822], ["V", "2e", 0.6966, 0.25, 0.0385], ["V", "2e", 0.7292, 0.25, 0.307], ["V", "2e", 0.8699, 0.25, 0.5809], ["O", "2e", 0.0508, 0.25, 0.4286], ["O", "2e", 0.1827, 0.25, 0.6751], ["O", "2e", 0.3929, 0.25, 0.9582], ["O", "2e", 0.5001, 0.25, 0.2186], ["O", "2e", 0.6666, 0.25, 0.4515], ["O", "2e", 0.764, 0.25, 0.691], ["O", "2e", 0.8253, 0.25, 0.9375], ["O", "2e", 0.8752, 0.25, 0.1745]]}}, "notes_on_the_results": {"notes": ["Relaxed LiV₃O₈: space group P2_1/m, 24 atoms in the primitive cell, 12.23 Å³ per atom, 3.26 g/cm³", "Neighbours: Li has 6 O (2 at 2.21, 2 at 2.31 and 2 at 2.33 Å) [LiO₆ octahedron, angles 78 to 102°]. V1 has 5 O at 1.64 to 2.04 Å [distorted VO₅ square pyramid]. V2 has 6 O (1 at 1.61 and 5 at 1.86 to 2.33 Å) [VO₆ octahedron, uneven bonds, angles 73 to 107°]. V3 has 6 O (4 at 1.62 to 1.88, 1 at 2.16 and 1 at 2.50 Å) [VO₆ octahedron, uneven bonds, angles 76 to 108°]. O1 has 4 V (2 at 1.88, 1 at 2.33 and 1 at 2.50 Å, the nearest two 145° apart). O2 has 3 V (2 at 1.89 and 1 at 2.16 Å, the nearest two 143° apart). O3 has 3 V (2 at 1.90 and 1 at 2.04 Å). O4 has 1 V at 1.61 Å and 1 Li at 2.21 Å. O5 has 2 V at 1.77 and 1.86 Å (123° apart). O6 and O7 have 1 V at 1.62 to 1.64 Å and 2 Li at 2.31 to 2.33 Å. O8 has 2 V at 1.74 and 2.11 Å and 1 Li at 2.21 Å. The shortest V–V distance is 3.17 Å, Li–V 3.41 Å and Li–Li 3.59 Å.", "Formation energy: −2.448 eV per atom, from bcc Li (space group Im-3m), bcc V (space group Im-3m) and O₂ molecules.", "Magnetism: no moments survive from a start with parallel spins.", "Band gap (BLYP): 1.48 eV, indirect, from a point near k = (0.5, 0.44, −0.5) to the zone-boundary point k = (0.5, 0, 0). The least direct gap is 1.82 eV, at the zone-boundary point k = (0.5, 0, 0). Here k is in the reciprocal axes of the conventional cell."]}, "run_times": {"this_calculation": ["The learned potential PET-OMat, first guess at the structure, which DFT may not use (24 atoms): 15 s on 4 vCPUs (AMD EPYC).", "BLYP single point (24 atoms, 40 k-points, spin-polarised): 46 s on 4 vCPUs (AMD EPYC).", "BLYP single point (24 atoms, 144 k-points): 6 s on 16 vCPUs (AMD EPYC).", "BLYP relaxation (24 atoms, 40 k-points, 11 steps): 14 s on 16 vCPUs (Intel Xeon).", "BLYP single point with band energies (24 atoms, 40 k-points, bands at 93 k-points): 6 s on 16 vCPUs (AMD EPYC).", "BLYP single point with band energies (24 atoms, 40 k-points, bands at 25 k-points): 13 s on 4 vCPUs (AMD EPYC).", "Together these used 12 vCPU-minutes."]}}